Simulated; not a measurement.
{"formula": "NiTa2Te2O10", "space_group": "P-1", "property": "dielectric response", "method": {"name": "r²SCAN+U (U = 2.4 eV on Ni) finite displacements for the vibrations and the Born charges, by forces and Berry phases, and HSE06 perturbation theory for the electronic permittivity, at 0 K, in its magnetic order", "program": "dft", "known_error": "In our tests of this method on magnetic insulators in which HSE06 gave a value, most of them with a U, the electronic permittivity was typically 5% from the measured one (12 crystals, whose mean errors reached 10%), and the static one typically 7% (15, many measured at room temperature, whose mean errors reached 21%)."}, "notes": ["Perturbation theory here doesn't take r²SCAN with spin, so the electronic permittivity is HSE06's, on the same structure.", "The indices and the reflectance, at normal incidence, hold well below the gap and above the vibrations, and the polarisability is by Clausius and Mossotti's relation. A single permittivity is a mean over directions, and the single index and the reflectance follow from the mean electronic permittivity. The principal indices are listed lowest first, and the birefringence is their spread.", "Tensors have x along a and y in the plane of a and b, and a Born tensor is that of the atom at its site's listed position, with a row for each direction of the field. An element's sites are numbered in the structure's order.", "The listed frequencies are harmonic, at Γ and transverse, with each degenerate set given once. Stability away from Γ wasn't calculated.", "The values leave out spin–orbit coupling.", "The remaining notes are on the crystal's structure and ground state.", "In our tests on oxides of divalent Mn or Ni, the gap in r²SCAN with a U was mostly too narrow, by up to 1.8 eV.", "r²SCAN+U can choose the wrong magnetic order, or give one to a crystal that really has none."], "values": {"static_permittivity": 21.9, "electronic_permittivity": 4.59, "ionic_permittivity": 17.3, "refractive_index": 2.14, "principal_refractive_indices": [2.031, 2.164, 2.228], "birefringence": 0.197, "reflectance_below_the_gap": 0.132, "electronic_polarisability_Å3_per_formula_unit": 24.5, "static_permittivity_tensor": [[14.7, 1.0, 2.4], [1.0, 20.1, -7.1], [2.4, -7.1, 30.9]], "electronic_permittivity_tensor": [[4.15, -0.12, 0.05], [-0.12, 4.87, -0.12], [0.05, -0.12, 4.75]], "born_charges_e": [{"site": "Ni", "mean": 2.51, "tensor": [[2.61, 0.24, 0.11], [-0.05, 2.42, -0.25], [-0.14, -0.21, 2.48]]}, {"site": "Ta", "mean": 6.16, "tensor": [[6.48, -0.74, 0.3], [-0.17, 5.62, 0.45], [-0.31, 0.42, 6.4]]}, {"site": "Te", "mean": 4.73, "tensor": [[2.98, 0.22, 0.25], [0.11, 5.82, -0.68], [0.91, -0.54, 5.41]]}, {"site": "O1", "mean": -2.45, "tensor": [[-2.89, 0.18, 0.8], [0.16, -2.34, -0.17], [0.99, -0.05, -2.11]]}, {"site": "O2", "mean": -2.47, "tensor": [[-1.7, 0.07, -1.11], [-0.58, -1.96, -0.8], [-1.85, -0.71, -3.76]]}, {"site": "O3", "mean": -1.98, "tensor": [[-1.45, 0.2, 0.3], [1.0, -2.24, 0.64], [-0.11, 0.58, -2.24]]}, {"site": "O4", "mean": -2.37, "tensor": [[-2.19, 0.94, -0.3], [1.07, -3.39, -0.48], [-0.02, -0.81, -1.54]]}, {"site": "O5", "mean": -2.88, "tensor": [[-2.53, -0.98, -0.31], [-1.55, -2.72, 1.16], [0.45, 1.23, -3.39]]}], "infrared_active_frequencies_cm-1": [109, 131, 142, 166, 170, 227, 243, 250, 252, 267, 320, 348, 397, 411, 440, 468, 530, 622, 683, 749, 817], "permittivity_that_each_adds": [2.46, 1.35, 0.49, 2.26, 0.67, 0.68, 1.62, 1.65, 0.96, 0.73, 1.3, 0.31, 0.19, 0.44, 0.4, 0.39, 0.58, 0.45, 0.02, 0.24, 0.11], "other_optical_frequencies_cm-1": [87, 113, 155, 167, 191, 218, 232, 238, 290, 316, 319, 345, 416, 470, 485, 519, 619, 659, 678, 723, 845], "highest_polar_longitudinal_frequency_cm-1": 881}, "structure": {"cell": {"a": 4.971, "b": 6.533, "c": 6.574, "alpha": 83.94, "beta": 71.57, "gamma": 68.77}, "sites": [["Ni", "1a", 0, 0, 0], ["Ta", "2i", 0.3518, 0.3853, 0.871], ["Te", "2i", 0.2727, 0.2024, 0.4042], ["O", "2i", 0.0161, 0.3009, 0.0343], ["O", "2i", 0.2766, 0.4017, 0.5978], ["O", "2i", 0.3068, 0.9679, 0.6686], ["O", "2i", 0.3261, 0.8723, 0.1617], ["O", "2i", 0.3993, 0.4135, 0.1776]], "relaxed_in": "r²SCAN+U (U = 2.4 eV on Ni)", "starting_structure": "a calculated one from the Open Quantum Materials Database"}, "ground_state": {"method": "r²SCAN+U", "program": "dft", "energy_above_hull_meV_per_atom": 24, "magnetic_order": "antiferromagnetic"}, "notes_on_the_results": {"notes": ["Of the 17.3 that the ions add to the mean permittivity, 2.46 comes from the vibration at 109 cm⁻¹ (kinetic energy 58% Te, 27% Ta and 11% O), 2.26 from that at 166 cm⁻¹ (47% O, 35% Ni and 17% Ta) and 1.65 from that at 250 cm⁻¹ (54% O, 27% Ni and 17% Ta). The polar vibrations' mean frequency, weighted by what each adds and taken over inverse squares, is 180 cm⁻¹.", "The lowest optical vibration's kinetic energy is 55% Ta and 41% Te, and the highest one's 97% O.", "The structure's symmetry forbids piezoelectricity.", "For comparison, the crystal was relaxed again and calculated wholly in PBEsol, with a U of 6.2 eV on Ni. Its volume there is 2.0% smaller. Its gap on the k-mesh is then 3.12 eV. That gives a mean electronic permittivity of 5.59 and a static one of 28.9, with the lowest vibration at 84 cm⁻¹. That relaxation, and any run in PBEsol with phonons or Berry phases, count in this record's times, but not in its values."]}, "run_times": {"this_property": ["r²SCAN+U finite-difference Γ-point phonons with their ground state (30 atoms, 24 k-points, spin-polarised): 18 min on 16 vCPUs (Intel Xeon).", "r²SCAN+U single point with Berry-phase polarisation, 46 runs (30 atoms, 45 k-points, spin-polarised): 21 s to 2.1 min each on 16 vCPUs, summing to 44 min.", "HSE06 single point (30 atoms, 8 k-points, spin-polarised): 42 s on 16 vCPUs (Intel Xeon).", "HSE06 DFPT permittivity and Born charges with their ground state (30 atoms, 8 k-points, further k-points of its own for the field's response, spin-polarised): 5.6 min on 32 vCPUs (Intel Xeon).", "PBEsol+U single point, 2 runs (30 atoms, spin-polarised): 12 s (24 k-points) and 42 s (108 k-points) on 16 vCPUs (Intel Xeon).", "PBEsol+U relaxation (30 atoms, 24 k-points, spin-polarised, 9 steps): 23 s on 16 vCPUs (Intel Xeon).", "PBEsol+U single point with band energies, 2 runs (30 atoms, 108 k-points, spin-polarised): 44 s (bands at 52 k-points) and 75 s (bands at 102 k-points) on 16 vCPUs (Intel Xeon).", "PBEsol+U DFPT Γ-point phonons, permittivity and Born charges with their ground state (30 atoms, 36 k-points, further k-points of its own for the field's response, spin-polarised): 7.3 min on 16 vCPUs (Intel Xeon).", "Together these used 22 vCPU-hours."]}}